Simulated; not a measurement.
{"formula": "Ag5AuTe4", "space_group": "C2/m", "property": "optical response and colour of a metal", "method": {"name": "r²SCAN+rVV10", "program": "dft", "known_error": "In our tests on 21 metals, its reflectance near 633 nm missed the measured one by 4 percentage points in the median, but by 19 to 28 in copper, TiN and AuAl₂, and in an earlier test by 38 in VN."}, "notes": ["The spectrum is that of independent particles, without local fields or spin–orbit coupling. The free electrons' damping isn't calculated, but taken as 0.1 eV. The transitions between bands are smeared by 0.1 eV, and their lifetimes, which would smooth peaks and dips, are left out.", "A reflectance is a flat surface's at normal incidence, and the colour is that of its mirror reflection in daylight. They and ε are means over polarisations. The film is free-standing and has that mean ε, and the sunlight is AM1.5G. The sphere is far smaller than the wavelength, and a value for a range is a mean over photon energy. The dip is the lowest clear local minimum from 390 to 750 nm, and its place is only rough.", "r²SCAN+rVV10 puts the filled d bands of Ag too high, so any transitions from them begin too low, in a true metal by some tenths of an eV.", "The lowest plasmon is taken as the first energy at which ε₁ rises through zero with an ε₂ under 2, or under 5 if that zero is sharp. The strongest peak of energy loss can lie far higher. Over 8 eV ε₁ often grazes zero, so the plasmon can be many eV wide, and another zero could have counted. Its energy hasn't been tested against measurement."], "structure": {"cell": {"a": 14.543, "b": 4.174, "c": 8.559, "beta": 94.91}, "sites": [["Ag", "2a", 0, 0, 0], ["Ag", "4i", 0.362, 0, 0.5704], ["Ag", "4i", 0.4571, 0, 0.2518], ["Au", "2c", 0, 0, 0.5], ["Te", "4i", 0.1655, 0, 0.6646], ["Te", "4i", 0.3803, 0, 0.9001]], "relaxed_in": "r²SCAN+rVV10", "starting_structure": "a calculated one from the Alexandria database"}, "values": {"unscreened_plasma_energy_of_free_electrons_eV": 2.42, "least_unscreened_plasma_energy_over_polarisations_eV": 0.79, "polarisation_of_plasmon_and_onset": "in the direction in which the crystal conducts best", "lowest_plasmon_eV": 11.2, "interband_onset_eV": null, "reflectance_percent": {"450 nm": 41, "550 nm": 39, "633 nm": 39, "650 nm": 39}, "permittivity_at_633_nm": {"ε1": 8.6, "ε2": 13}, "dip_in_reflectance": {"wavelength_nm": 700, "reflectance_percent": 38}, "interband_ε2": {"0.5 eV": 14, "0.75 eV": 18, "1 eV": 12, "1.25 eV": 9.0, "1.5 eV": 8.9, "2 eV": 13, "3 eV": 11, "5 eV": 7.7}, "colour_CIELAB": {"L*": 69, "a*": 0, "b*": -2, "C*": 2}, "sunlight_absorbed_by_an_opaque_piece_percent": 58, "daylight_through_a_10_nm_film_percent": 33, "width_of_hyperbolic_range_eV": 0.0, "absorption_of_a_small_sphere_in_water_um2_per_um3": {"400 to 700 nm": 13, "700 to 1350 nm": 6.9}, "mean_interband_ε2_from_800_to_2500_nm": 12}, "ground_state": {"method": "r²SCAN+rVV10", "program": "dft", "energy_above_hull_meV_per_atom": 72, "magnetic_order": "none"}, "notes_on_the_results": {"notes": ["The free electrons' plasma energy is 2.42 eV (2.9 along b, 2.9 at 28° from a and 0.8 at 23° from c). The plasmon is given for light polarised in the direction in which the crystal conducts best. That polarisation's ε₁ first rises through zero at 0.56 eV, but with an ε₂ of 19 that is too damped to count as a plasmon. The lowest zero that is sharp, or has little loss, is the plasmon at 11.20 eV.", "Up to 8 eV, the mean ε₂ of the transitions between bands has local peaks of 18 at 0.7 eV and 13 at 2.6 eV. For light polarised in the direction in which the crystal conducts best, the ε₂ of the transitions between bands is already over 1 at 0.3 eV, the lowest energy that is looked at, so no onset is given. A clear window, in which it stays under 1 just above the plasmon, is looked for only where the plasmon lies under 5 eV.", "At 633 nm, by axis, ε is 4.2 + 4.7i along b, 4.4 + 23i at 35° from a and 17 + 11i at 30° from c. Depending on the polarisation, the reflectance runs from 23 to 53%, a contrast of 30 points.", "Between 0.5 and 5 eV, a small sphere of it in water absorbs with its most prominent peak at 1.51 eV, where its cross-section for each volume is 11 μm² per μm³ and ε is −1.8 + 5.4i for the polarisation that absorbs most. By 5 eV that cross-section has risen further, to 52. The sphere's plasmon needs ε₁ near −3.5 and a small ε₂.", "From 2.52 eV to 4.38 eV, ε₁ is negative for one polarisation and positive for another, and that is the widest of several such stretches. But to count as hyperbolic it has to be larger in size than ε₂ in both, and no such range is 0.05 eV wide. Within that stretch it comes nearest at 3.52 eV, where ε is −2.1 + 9.3i at 20° from a and 4.4 + 5.8i along b."]}, "run_times": {"this_property": ["r²SCAN+rVV10 single point with independent-particle optics (10 atoms, 240 k-points, 162 bands, k·p interpolation between the k-points): 72 s on 16 vCPUs (Intel Xeon)."]}}